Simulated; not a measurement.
{"formula": "ZrAu6Zn5", "space_group": "Cmmm", "property": "optical response and colour of a metal", "method": {"name": "r²SCAN", "program": "dft", "known_error": "In our tests on 21 metals, its reflectance near 633 nm missed the measured one by 4 percentage points in the median, but by 19 to 28 in copper, TiN and AuAl₂, and in an earlier test by 38 in VN."}, "notes": ["The spectrum is that of independent particles, without local fields or spin–orbit coupling. The free electrons' damping isn't calculated, but taken as 0.1 eV. The transitions between bands are smeared by 0.1 eV, and their lifetimes, which would smooth peaks and dips, are left out.", "A reflectance is a flat surface's at normal incidence, and the colour is that of its mirror reflection in daylight. They and ε are means over polarisations. The film is free-standing and has that mean ε, and the sunlight is AM1.5G. The sphere is far smaller than the wavelength, and a value for a range is a mean over photon energy.", "r²SCAN puts the filled d bands of Au too high, so any transitions from them begin too low, in a true metal by some tenths of an eV.", "The lowest plasmon is taken as the first energy at which ε₁ rises through zero with an ε₂ under 2, or under 5 if that zero is sharp. The strongest peak of energy loss can lie far higher. Over 8 eV ε₁ often grazes zero, so the plasmon can be many eV wide, and another zero could have counted. Its energy hasn't been tested against measurement."], "structure": {"cell": {"a": 4.535, "b": 13.521, "c": 6.449}, "sites": [["Zr", "2a", 0, 0, 0], ["Au", "4l", 0, 0.5, 0.2663], ["Au", "8n", 0, 0.1738, 0.2538], ["Zn", "2d", 0, 0, 0.5], ["Zn", "4i", 0, 0.3385, 0], ["Zn", "4j", 0, 0.3365, 0.5]], "relaxed_in": "r²SCAN", "starting_structure": "a calculated one from the Alexandria database"}, "values": {"unscreened_plasma_energy_of_free_electrons_eV": 5.24, "least_unscreened_plasma_energy_over_polarisations_eV": 3.99, "polarisation_of_plasmon_and_onset": "along a", "lowest_plasmon_eV": 11.65, "interband_onset_eV": null, "reflectance_percent": {"450 nm": 69, "550 nm": 66, "633 nm": 66, "650 nm": 67}, "permittivity_at_633_nm": {"ε1": -11, "ε2": 24}, "interband_ε2": {"0.5 eV": 96, "0.75 eV": 73, "1 eV": 48, "1.25 eV": 44, "1.5 eV": 32, "2 eV": 23, "3 eV": 11, "5 eV": 5.5}, "plasmonic_quality_−ε1/ε2_at_633_nm": 0.47, "colour_CIELAB": {"L*": 85, "a*": 1, "b*": -2, "C*": 2}, "sunlight_absorbed_by_an_opaque_piece_percent": 29, "daylight_through_a_10_nm_film_percent": 17, "width_of_hyperbolic_range_eV": 0.0, "absorption_of_a_small_sphere_in_water_um2_per_um3": {"400 to 700 nm": 12, "700 to 1350 nm": 3.4}, "mean_interband_ε2_from_800_to_2500_nm": 57}, "ground_state": {"method": "r²SCAN", "program": "dft", "energy_above_hull_meV_per_atom": 44, "magnetic_order": "none"}, "notes_on_the_results": {"notes": ["The free electrons' plasma energy is 5.24 eV (5.8 along a, 4.0 along b and 5.7 along c). The plasmon is given for light polarised along a, where the crystal conducts best. With the transitions between bands, the lowest plasmon lies at 11.65 eV, where that polarisation's ε₁ rises through zero and ε₂, with the free electrons' part, is 1.7.", "For light polarised along a, the ε₂ of the transitions between bands is already over 1 at 0.3 eV, the lowest energy that is looked at, so no onset is given. A clear window, in which it stays under 1 just above the plasmon, is looked for only where the plasmon lies under 5 eV.", "At 633 nm, by axis, ε is −3.9 + 20i along a, −16 + 33i along b and −14 + 20i along c. Depending on the polarisation, it reflects 58% along a, 71% along b and 70% along c, a contrast of 13 points.", "The absorption of a small sphere of it in water has no strong, clear peak between 0.5 and 5 eV, but rises to 81 μm² per μm³ by 5 eV. The sphere's plasmon needs ε₁ near −3.5 and a small ε₂.", "From 7.79 eV to 8 eV, the highest that is looked at, ε₁ is negative for one polarisation and positive for another, and that is the widest of several such stretches. But to count as hyperbolic it has to be larger in size than ε₂ in both, and no such range is 0.05 eV wide. Within that stretch it comes nearest at 7.92 eV, where ε is −0.35 + 3.5i along a, 0.05 + 3.8i along b and −0.58 + 3.3i along c.", "The remaining notes are on the crystal's structure and ground state.", "The crystal's relaxation began in space group P2/m with 12 atoms in the primitive cell, and ended within 0.03 Å of the higher symmetry of space group Cmmm."]}, "run_times": {"this_property": ["r²SCAN single point with independent-particle optics (12 atoms, 320 k-points, 80-point k-mesh for the optics, 161 bands, k·p interpolation between the k-points): 2.4 min on 4 vCPUs (AMD EPYC)."]}}